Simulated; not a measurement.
{"formula": "HoVB4", "space_group": "Pbam", "property": "electron–phonon coupling and superconductivity", "method": {"name": "Harmonic phonons and their coupling to the electrons by linear response in PBEsol, without spin–orbit coupling, and then the isotropic Eliashberg equations, with an assumed μ* of 0.13, the conventional value (arXiv:cond-mat/9604124), which we take at the phonons' root mean square energy", "program": "our DFT code", "known_error": "In our tests on 33 superconductors, which were without spin–orbit coupling, it missed the measured transition temperatures by a factor of about two on average, and 19 values of λ that are inferred from experiment by a factor of 1.4, but no crystal in those tests has 4f moments."}, "notes": ["The mesh of phonons stands for a supercell 12 Å wide. The electrons' smearing of 0.4 eV, with which the phonons were calculated, can hide a weak charge-density wave. For the sums over the Fermi surface, the phonons and their coupling were interpolated onto a much denser mesh.", "The 4f moments of Ho, which would break the pairs and could remove any transition, are left out.", "A transition temperature of zero means that none was found down to 0.1 K.", "It's in PBEsol since our DFT code's linear response in r²SCAN, as we've set it up, could have outlasted the time that we give a run.", "The remaining notes are on the crystal's structure and ground state.", "Ho is calculated as trivalent, with its 4f electrons held in the core, so their moment and levels are left out. Its PAW file is pslibrary's, regenerated with an added f projector that was set by agreement with VASP."], "caution": "Some of these results are doubtful; see the notes after them.", "structure": {"cell": {"a": 5.984, "b": 11.581, "c": 3.42}, "sites": [["Ho", "4g", 0.1241, 0.1515, 0], ["V", "4g", 0.1271, 0.4171, 0], ["B", "4h", 0.0233, 0.6922, 0.5], ["B", "4h", 0.1149, 0.5475, 0.5], ["B", "4h", 0.1357, 0.9676, 0.5], ["B", "4h", 0.2138, 0.8144, 0.5]], "relaxed_in": "r²SCAN", "starting_structure": "a calculated one from the Materials Project"}, "values": {"electron_phonon_coupling_lambda": 0.14, "lambda_by_the_element_that_moves": {"Ho": 0.03, "V": 0.05, "B": 0.06}, "three_lowest_branches_share_of_lambda_percent": 4, "most_strongly_coupled_share_of_the_zone_that_gives_half_of_lambda_percent": 31, "superconducting_temperature_without_4f_moments_K": 0.0, "superconducting_temperature_at_other_mu_star_without_4f_moments_K": {"0.10": 0, "0.16": 0}, "superconducting_temperature_anisotropic_without_4f_moments_K": 0.0, "sommerfeld_coefficient_with_phonon_enhancement_mJ_per_K2_per_mol_of_formula_units": 2.6, "states_of_both_spins_at_fermi_level_per_eV_per_atom": 0.16, "plasma_energy_eV": 1.8, "root_mean_square_fermi_speed_1e6_m_per_s": 0.27, "coupling_weighted_logarithmic_mean_phonon_energy_meV": 41, "coupling_weighted_root_mean_square_phonon_energy_meV": 54, "lambda_times_mean_square_phonon_energy_meV2": 400, "phonon_energy_below_which_half_of_lambda_lies_meV": 44, "highest_phonon_energy_meV": 110}, "ground_state": {"method": "r²SCAN", "program": "our DFT code", "energy_above_hull_meV_per_atom": 0, "magnetic_order_without_4f_moments": "none"}, "notes_on_the_results": {"notes": ["The values aren't for the structure given, but for the one to which it relaxes again in PBEsol, where its volume is 1.9% smaller.", "With an eighth of the points on the mesh for the Fermi surface, λ comes out within 1%. The full mesh's density of states is within 3% of the converged one. The phonons' own mesh wasn't refined. At q = (0, 0, 0.5), q = (0, 0.5, 0), q = (0, 0.5, 0.5), q = (0.5, 0, 0), q = (0.5, 0.5, 0) and q = (0.5, 0.5, 0.5) in the reciprocal axes of the cell that is given, where a distortion would double the primitive cell, the phonons are merely interpolated, so an instability there could be missed."]}, "run_times": {"this_property": ["Our DFT code, PBEsol single point (24 atoms, 48 k-points): 10 s on 4 vCPUs (Intel Xeon).", "Our DFT code, PBEsol single point (24 atoms, 360 k-points): 6 s on 16 vCPUs (Intel Xeon).", "Our DFT code, PBEsol relaxation (24 atoms, 180 k-points, 6 steps): 31 s on 16 vCPUs (Intel Xeon).", "Our DFT code, PBEsol DFPT electron–phonon coupling with its ground state, Boltzmann resistivity and Eliashberg equations (24 atoms, 162 k-points, 6-point q-mesh, 3,072-point fine k- and q-mesh): 2.0 h on 60 vCPUs (Intel Xeon).", "Together these used 122 vCPU-hours."]}}